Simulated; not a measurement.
{"formula": "Cs3TlCu2Br8", "space_group": "P-3m1", "property": "refractive index and optical absorption", "method": {"name": "r²SCAN+rVV10 by independent particles, moved to HSE06's gap, without excitons, local fields, phonons or spin–orbit coupling", "program": "dft", "known_error": "In our tests on 54 crystals with direct gaps over 1.2 eV, it missed the refractive index measured below the gap by 3% on average, while Abbe numbers were about a quarter too high, and absorption near the edge was often only half the measured."}, "notes": ["The onsets share the error of HSE06's gap. In our tests on 80 compounds of Cu or Ag, HSE06 missed the measured gap by 0.35 eV on average, and was usually too narrow.", "In our tests on five halides of Tl or Pb, HSE06's gap with the coupling was 0.4 to 1.0 eV narrower than the measured one.", "The remaining notes are on the crystal's structure and ground state.", "r²SCAN binds monovalent Cu in halides too weakly against divalent Cu and the metal, by 0.3 to 0.5 eV for each Cu atom in our tests against measurement. So it makes the real CuCl, CuBr and CuI unstable, and halides with less Cu too stable.", "The ground state's two gaps alone don't show whether spin–orbit coupling has inverted the bands.", "r²SCAN+rVV10 puts Cu's and Ag's filled d levels too high, so such a compound's gap is typically 1 to 2 eV too narrow, and can close."], "caution": "Some of these results are doubtful; see the notes after them.", "structure": {"cell": {"a": 7.617, "c": 9.877}, "sites": [["Cs", "1a", 0, 0, 0], ["Cs", "2d", "1/3", "2/3", 0.3729], ["Tl", "1b", 0, 0, 0.5], ["Cu", "2d", "1/3", "2/3", 0.7953], ["Br", "2d", "1/3", "2/3", 0.0269], ["Br", "6i", 0.1693, 0.8307, 0.6828]], "relaxed_in": "r²SCAN+rVV10", "starting_structure": "a calculated one from the Alexandria database"}, "values": {"refractive_index_at_long_wavelengths": 3.24, "electronic_permittivity": 10.5, "refractive_index_at_589_nm": 0.35, "refractive_index_at_589_nm_by_polarisation": {"across c": 0.39, "along c": 0.31}, "birefringence_at_long_wavelengths": 0.238, "birefringence_at_589_nm": 0.086, "abbe_number": null, "onset_of_direct_absorption_at_1_per_μm_eV": 0.58, "onset_above_band_gap_eV": 0.13, "onset_of_direct_absorption_at_10_per_μm_eV": 0.7, "direct_absorption_at_589_nm_per_μm": 15, "efficiency_of_an_ideal_solar_cell_0.5_μm_thick_by_direct_absorption_percent": 11.5}, "ground_state": {"method": "r²SCAN+rVV10", "program": "dft", "energy_above_hull_meV_per_atom": 41, "magnetic_order": "none"}, "notes_on_the_results": {"notes": ["Every transition is moved up by 0.32 eV, which makes the least direct gap 0.50 eV, as in HSE06. The band gap in HSE06 is 0.45 eV, and without phonons nothing is absorbed between the two.", "The transition across r²SCAN+rVV10's least direct gap, at A, is forbidden or nearly so: its Kane energy 2|p|²/m is under 0.01 eV. No transition at that point up to 3.0 eV higher has a mean Kane energy of 1 eV.", "Some polarisation reaches 1 per μm at 0.57 eV, and at 0.68 eV all of them do, a spread of 0.11 eV. By axis, it is first reached at 0.57 eV across c and 0.68 eV along c.", "Up to 8 eV, the mean ε₂, smoothed by 0.1 eV, has peaks of 14 at 1.4 eV and 2.4 at 4.8 eV.", "Light of 589 nm lies above the direct gap, so the index there is the real part of a complex one, which we haven't tested and which can change fast with the wavelength. The mean index rises by 0.2687 from 656 to 486 nm, for an Abbe number of -2.4, which doesn't count, since the crystal absorbs at or near those wavelengths.", "Sunlight (AM1.5G) offers 66.8 mA/cm² above the band gap of 0.45 eV, of which a film 500 nm thick on a mirror, with no reflection at its front, absorbs 63.0. With only the radiative loss of a perfect absorber with that gap, a film's efficiency would be 11.5%. That is as uncertain as the absorption near the edge.", "The shift exceeds the gap that it corrects, so the strength of the absorption near the edge is uncertain. If p, d or f levels of Tl form a band edge, spin–orbit coupling mixes them, which can brighten a weak or forbidden transition, though not one that parity forbids, and can shrink the spread between polarisations.", "Where absorption is strong near so narrow a direct gap, a small error in that gap changes the index greatly, even at long wavelengths. So the index, the permittivity and any birefringence may be far off.", "Spin–orbit coupling, which is left out, narrows the least direct gap by 0.08 eV, and may move the onsets by as much.", "Spin–orbit coupling may invert these bands, which would make this spectrum's edge false."]}, "run_times": {"this_property": ["HSE06 single point with band energies, 2 runs (14 atoms, 36 k-points, bands at 3 k-points): 36 to 90 s each on 16 vCPUs (Intel Xeon).", "HSE06 single point (14 atoms, 36 k-points): 17 s on 16 vCPUs (Intel Xeon).", "r²SCAN+rVV10 single point with independent-particle optics (14 atoms, 100 k-points, 152 bands, k·p interpolation between the k-points): 1.9 min on 4 vCPUs (Intel Xeon).", "r²SCAN+rVV10 single point with independent-particle optics (14 atoms, 100 k-points, 1 k-point for the optics, 20 empty bands): 63 s on 4 vCPUs (Intel Xeon).", "Together these used 50 vCPU-minutes."]}}